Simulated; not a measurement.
{"step": "Si–H → H in one of that atom's back bonds", "site": "a dangling bond on Si, backed by two Si and one Ge (a model of the Pb1 centre)", "place": "1.0 Å into the Si₀.₅Ge₀.₅ from interface 1, strained Si₀.₅Ge₀.₅(001) under SiO₂", "stack": "SiO₂ on strained Si₀.₅Ge₀.₅(001)", "series": ["H that leaves one passivated site, to end in a back bond (at H109, a dangling bond on Si, backed by two Si and one Ge (a model of the Pb1 centre)) in a stack of SiO₂ on strained Si₀.₅Ge₀.₅(001), by the charge", "the step X–H → H in one of that atom's back bonds (X is the site's own atom), at the dangling bonds in a stack of SiO₂ on strained Si₀.₅Ge₀.₅(001)", "X–H → H in one of that atom's back bonds (X is the site's own atom), at the dangling bond that H109 leaves in a stack of SiO₂ on Si(001) (model 3), and in stacks of the same bonding, by the channel's share of Ge"], "model": "The clean cell has 208 atoms and is 10.9 × 10.9 Å in the plane. It repeats 18 Å of Si₀.₅Ge₀.₅ and 12 Å of amorphous SiO₂, with no vacuum. In the plane the Si₀.₅Ge₀.₅ has r²SCAN's lattice constant of Si (a = 5.444 Å). The alloy is ordered, but its atoms that bond to the film's anions are all Si, and so are those that bear H. Its band edges are those of a 16-atom cell, which in r²SCAN lay within 0.06 eV (about 10% of the gap) of the mean of six random 64-atom ones. The film is one small, fully bonded network of about 2.2 g/cm³, which stands in for the glass. The channel's atoms with one, two and three bonds to O number 2, 5 and 2 at interface 1, and 2, 5 and 0 at interface 2. The cell has the bonds of a model of SiO₂ on Si(001). That is one of 48 networks that were annealed by switching bonds under a model of springs, with six H atoms on chosen sorts of site. The learned potential PET-MAD relaxed the lowest, and r²SCAN chose among eight for a low energy, a clean gap, a small field in the channel and a usual density. The cell was aged until 47 anneals and pushes with PET-MAD proposed nothing that r²SCAN put 0.01 eV lower. r²SCAN then relaxed its atoms and its period. A real interface has many local structures, and this is only one. The disorder of so small a cell leaves a built-in field of about 0.5 V/nm in the film, in HSE06, which shifts its levels with depth.", "method": "Plane-wave PAW DFT in our DFT code, with waves that fade out about a cutoff of 510 eV and end at 561, the one k-point (¼, ¼, ¼) and 0.01 eV of Gaussian smearing. A model of springs sketched routes for this step, with its possible partners and the sides from which they meet. PET-MAD and another learned potential followed those, and proposed 4 routes. The meta-GGA r²SCAN took a single point at each one's top, and relaxed the ends of each, with all atoms free in a fixed lattice. It ran a climbing-image nudged elastic band of five inner images on 1 of them. The screened hybrid HSE06 then relaxed that route's ends and band again. The values in the double range-separated hybrid HISS are single points on HSE06's structures. The values in the GGA RPBE are single points on r²SCAN's structures. The periodic images of each stage's fitted dipole are removed by this study's own model of layered dielectrics. Every functional's start, top and end were solved with a search for lower electronic states. This is one step at one site of one model, and another mechanism can be lower. The energies have no vibrations, tunnelling or temperature.", "known_errors": "Against 10 measured activation energies of H₂'s reaction with dangling bonds and of the H's loss, with zero-point terms, HSE06 was 0.35 eV off on average (16% of their size). That missed our marks, but beat predicting no change between like cases. The others' mean misses were: HISS 0.36 eV (17%), r²SCAN 0.39 eV (18%). At the Si and Ge of a channel, its barriers counted from H₂ in the gas were on average 0.33 eV too low (21%), and its energies to free an H atom 0.48 eV too high (18%). Some of the measured barriers count from H₂ dissolved in the oxide, which could move that first error by 0.1 eV (6%) either way. Those are all in Si, SiGe, SiC or SiO₂, and no other material's, passivant's or step's energy was checked. In 162 cases drawn at random, a wider search from another seed found a top over 0.1 eV lower in r²SCAN for 11, by up to 1.05 eV (65% of its barrier). In 124 cases, VASP's r²SCAN barrier on the same structures differed by 0.01 eV on average (0.9%).", "notes": ["In HSE06 and r²SCAN the end lies under 0.03 eV below the top, and so is hardly a minimum."], "conventions": "The reaction energy is the end's less the start's. Each is this route's own local minimum, with the reactants or the products side by side, and their lowest form can lie well under it. Atoms keep their numbers in the clean stack, but for added ones and the site's own H, which follow those, and z runs across the layers. Each near atom is given in one periodic image, so a bond may cross the cell's edge. An IAO charge is an atom's charge in our DFT code's intrinsic atomic orbitals.", "bonds_in_HSE06": {"broken": ["Si97–Si102"], "formed": ["Si97–H209"]}, "barrier_eV": {"HSE06": 1.92, "HISS": 2.09, "r²SCAN": 1.88, "RPBE": 1.77}, "reverse_barrier_eV": {"HSE06": 0.03, "HISS": 0.08, "r²SCAN": 0.02, "RPBE": 0.01}, "reaction_energy_eV": {"HSE06": 1.89, "HISS": 2.01, "r²SCAN": 1.86, "RPBE": 1.76}, "agreement_of_the_functionals": {"spread_of_the_barrier": "0.32 eV, or 17% of HSE06's barrier", "all_give_the_reaction_energy_one_sign": true}, "paths": {"HSE06": {"distance_along_it_angstrom": [0.0, 0.39, 0.88, 1.41, 1.85, 2.12, 2.4], "uncorrected_energy_eV": [0.0, 0.08, 0.58, 1.63, 1.92, 1.9, 1.89], "lengths_angstrom": {"Si97–Si102": [2.32, 2.3, 2.29, 2.55, 2.87, 3.03, 3.11], "Si97–H209": [2.99, 2.79, 2.34, 1.89, 1.65, 1.58, 1.56]}}, "r²SCAN": {"distance_along_it_angstrom": [0.0, 0.34, 0.76, 1.13, 1.52, 1.92, 2.4], "uncorrected_energy_eV": [0.0, 0.04, 0.35, 0.96, 1.68, 1.88, 1.86], "lengths_angstrom": {"Si97–Si102": [2.33, 2.3, 2.28, 2.36, 2.62, 2.9, 3.11], "Si97–H209": [2.99, 2.85, 2.49, 2.13, 1.85, 1.65, 1.57]}}}, "hydrogen's_vibrations_in_r²SCAN": {"moving_atoms_with_all_others_held": ["H209"], "harmonic_modes_per_cm": {"start": [602, 653, 2258], "top": [685, 821, 1785], "end": [700, 846, 1859]}, "note": "The top's unstable mode needs atoms that are held here, so it isn't among these, and the top's zero-point term keeps a mode too many.", "zero_point_energy_to_add_eV": {"barrier": {"H": -0.014, "D": -0.01}, "reverse_barrier": {"H": -0.007, "D": -0.005}, "reaction_energy": {"H": -0.007, "D": -0.005}}}, "rates": {"about": "Estimates as (kT/h) exp(−barrier/kT), with any zero-point term above, and with no entropy or tunnelling. They are for atoms that already lie as at that end, so the supply of a reactant isn't in them. A barrier under 0.15 eV has none, nor has a path with no top between its ends, or an end that is held or that lies over a dip. The isotope ratio is from the harmonic partition functions of the modes above. An error of 0.1 eV is a factor of 18 at 125 °C, and of 6 at 400 °C.", "forward at 125 °C": {"log10_per_second": {"HSE06": -11.2, "HISS": -13.4, "r²SCAN": -10.7, "RPBE": -9.3}, "spread_in_decades": 4.1, "rate_over_that_with_D_for_every_moving_H": 1.2}, "forward at 400 °C": {"log10_per_second": {"HSE06": -1.1, "HISS": -2.4, "r²SCAN": -0.8, "RPBE": 0.0}, "spread_in_decades": 2.4, "rate_over_that_with_D_for_every_moving_H": 1.1}}, "electrons_in_HSE06": {"gap of Si₀.₅Ge₀.₅, eV": 0.74, "start": {"iao_charges": {"H209": -0.06, "Si102": 0.01, "Si97": 1.45}}, "top": {"iao_charges": {"H209": -0.11, "Si102": -0.06, "Si97": 1.61}, "localised orbitals over the valence edge of Si₀.₅Ge₀.₅": [{"eV": -0.73, "spin": "both", "filling": 1.0, "largest_shares": {"Si102": 0.17, "Ge91": 0.05, "Si81": 0.04, "Si94": 0.04}}]}, "end": {"iao_charges": {"H209": -0.17, "Si102": 0.0, "Si97": 1.66}, "localised orbitals over the valence edge of Si₀.₅Ge₀.₅": [{"eV": -0.71, "spin": "both", "filling": 1.0, "largest_shares": {"Si102": 0.22, "Ge91": 0.06, "Si94": 0.06, "Si81": 0.05}}]}}, "ends_in_HSE06": {"start": [{"atom": "H209", "bonds_angstrom": {"Si102": 1.473}}, {"atom": "Si102", "bonds_angstrom": {"H209": 1.473, "Si97": 2.324, "Si94": 2.33, "Ge91": 2.363}, "bond_angles_degrees": [101.7, 108.2, 109.9, 111.6, 111.7, 113.2]}, {"atom": "Si97", "bonds_angstrom": {"O197": 1.615, "O107": 1.618, "O108": 1.627, "Si102": 2.324}, "bond_angles_degrees": [96.8, 107.0, 107.5, 110.9, 117.0, 117.9]}], "end": [{"atom": "H209", "bonds_angstrom": {"Si97": 1.56, "Si102": 1.693}, "bond_angles_degrees": [145.8]}, {"atom": "Si102", "bonds_angstrom": {"H209": 1.693, "Si94": 2.34, "Ge91": 2.367}, "bond_angles_degrees": [94.7, 100.5, 108.7]}, {"atom": "Si97", "bonds_angstrom": {"H209": 1.56, "O107": 1.585, "O197": 1.597, "O108": 1.602}, "bond_angles_degrees": [97.5, 99.9, 107.3, 110.2, 120.7, 122.8]}]}, "near_atoms_in_HSE06_angstrom": {"start": {"H209": [-0.89, 0.7, 0.29], "Si102": [-0.46, 0.29, -1.05], "Si97": [1.15, -1.31, -0.56], "O197": [0.68, -2.08, 0.78], "O108": [2.64, -0.66, -0.58], "O107": [1.43, -2.44, -1.68], "Ge91": [0.6, 2.07, -2.2], "O177": [1.04, -0.7, 2.91], "Si138": [0.4, -2.06, 2.36], "Si94": [-2.16, -0.66, -2.33], "O152": [-2.98, 1.16, 1.15], "O191": [-0.93, 3.1, 1.2], "O144": [-2.12, -3.27, -0.38], "Si125": [-2.51, 2.71, 1.38], "Si90": [3.37, -0.32, -2.06], "Si101": [-3.21, -2.15, -0.87], "O171": [-3.71, -1.3, 0.43], "Si89": [0.4, -3.48, -2.42], "Si81": [1.95, 0.76, -3.63], "Si123": [-4.2, 0.09, 1.1], "Ge86": [-0.92, -2.07, -3.78], "H106": [3.42, -3.65, -0.23], "Si85": [-3.51, 0.84, -3.54], "Ge88": [-0.9, 3.47, -3.52]}, "top, those over 0.1 Å from the start": {"H209": [0.0, 0.0, 0.0], "Si102": [-0.93, 0.84, -0.99], "Si97": [1.04, -1.19, -0.5], "O108": [2.49, -0.51, -0.59], "O107": [1.15, -2.16, -1.76], "O152": [-2.98, 1.14, 1.27]}, "end, those over 0.1 Å from the start": {"H209": [0.14, -0.12, -0.23], "Si102": [-0.99, 0.89, -0.98], "Si97": [1.17, -1.28, -0.43], "O197": [0.73, -2.17, 0.83], "O107": [1.15, -2.16, -1.75], "O152": [-3.0, 1.15, 1.3]}}, "other_routes_in_r²SCAN": ["Its end relaxed to the start's bonds, or most of the way.", "Its end relaxed to the start's bonds, or most of the way."], "run_times": ["r²SCAN relaxation in our DFT code (208 atoms): 57 s on 16 vCPUs (AMD EPYC).", "r²SCAN single point with a search for lower states in our DFT code, 4 runs (208 atoms): 113 to 413 s each on 16 vCPUs (AMD EPYC, AMD EPYC 9755, Intel Xeon).", "sketches of the reaction's routes from a model of springs: 6 s on 2 vCPUs (AMD EPYC).", "searches for saddles and their ends with a learned potential, and not DFT (208 atoms): 9 s on one shared H100.", "r²SCAN single point in our DFT code, 4 runs (208 atoms): 44 to 95 s each on 16 vCPUs (Intel Xeon).", "r²SCAN relaxation of a reaction's end in our DFT code, 7 runs (208 atoms): 70 to 243 s each on 16 vCPUs (AMD EPYC 9755, Intel Xeon).", "search of the reaction's routes with the learned potential PET-MAD (208 atoms): 774 s on 16 vCPUs (AMD EPYC).", "r²SCAN elastic band in our DFT code (208 atoms): 1,024 s on 16 vCPUs (Intel Xeon).", "HSE06 relaxation in our DFT code (208 atoms): 292 s on 16 vCPUs (AMD EPYC).", "HSE06 single point with a search for lower states in our DFT code (208 atoms): 31 s on one H200.", "HSE06 relaxation of a reaction's end in our DFT code (208 atoms): 302 s on 16 vCPUs (AMD EPYC).", "HSE06 relaxation of a reaction's end in our DFT code (208 atoms): 15 s on one H100.", "HSE06 elastic band in our DFT code (208 atoms): 75 s on one H100.", "HSE06 single point with a search for lower states in our DFT code, 3 runs (208 atoms): 810 to 875 s each on 32 vCPUs (AMD EPYC 9755).", "HISS single point with a search for lower states in our DFT code, 3 runs (208 atoms): 906 to 1,111 s each on 32 vCPUs (AMD EPYC 9755).", "HISS single point with a search for lower states in our DFT code (208 atoms): 64 s on one H100.", "RPBE single point with a search for lower states in our DFT code, 4 runs (208 atoms): 84 to 152 s each on 16 vCPUs (AMD EPYC, Intel Xeon, Intel Xeon 6975P-C).", "r²SCAN displacements of hydrogen in our DFT code, 3 runs (208 atoms): 135 to 355 s each on 16 vCPUs (AMD EPYC, Intel Xeon)."]}